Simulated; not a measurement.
{"material": "amorphous Al₀.₅Hf₀.₅O₁.₂₇N₀.₃₂ on Si", "family": "amorphous insulators on silicon, germanium and other cubic channels", "design": {"channel": "Si", "host": "Hf", "guest": "Al", "share": 0.5, "nitrogen": 0.2}, "what": "one periodic stack of amorphous Al₀.₅Hf₀.₅O₁.₂₇N₀.₃₂ and Si(001), with two interfaces", "formula": "Al24Hf24N18O73Si88", "method": "A stack is periodic, with two abrupt interfaces on Si(001), and has no native oxide, interlayer, hydrogen or fixed charge. The insulator has just enough extra anions to take the electrons of the faces' cut bonds. The insulator was melted and quenched between the faces by the learned potential PET-MAD, with every mass set to 25 u, under restraints that keep the channel whole, its back bonds free of anions, the anions apart and the film unpolarised. Then r²SCAN relaxed it for up to about eight steps at one k-point, with the channel's inner planes held, and lined up the two sides by the potentials at their atoms. The insulator's edges are medians over 6 cells of the glass alone, which PET-MAD quenched and r²SCAN relaxed. They are from PBE0 with 1/ε∞ of exact exchange, in one snapshot of PET-MAD's zero-point and 300 K vibrations. The channel's edges are HSE06's at r²SCAN's lattice, with the valence edge raised as spin–orbit coupling raises r²SCAN's. The code is our DFT code, but for the channel's lattice and spin–orbit shift and the glass's ε∞, which are VASP's.", "check_against_measurements": {"summary": "This method failed its check, against internal photoemission from one group on 12 channels and photoemission from seven groups on silicon. Between channels, a change in the insulator's conduction edge over the channel's valence edge was 0.68 eV off (root mean square), where 0.5 was allowed and predicting no change gives 0.70. A change of insulator was 0.69 eV off for electrons, against 0.64, and 0.87 for holes, against 0.92. Without silica, both were about twice as far off as predicting no change. Against internal photoemission, the conduction edges of insulators other than silica lay 0.5 eV too low on silicon, on average, and 0.5 eV too high on germanium. Barriers for holes were 0.7 eV too high on average, and Al₂O₃'s and HfO₂'s on silicon 0.9 to 2.3 eV too high. Nine of the alloy channels weren't compared, SiGe among them. The channel's gap, which the barrier for electrons subtracts, is unchecked, as are the density, the permittivity and the bonds.", "properties": {}}, "caveats": ["The potential feels no long-range field, and it sets where the ions near the interface end up, and so the interface's dipole. Melting eight pairs again in r²SCAN moved their mean barriers by up to 0.7 eV, and the standard errors leave that out.", "A stack has a gap if r²SCAN gives it over 0.3 eV at its one k-point. The others are averaged in, and the mean is unsound if they are the majority.", "By our own rule, a cell is partly crystallised if its cations' strongest Bragg peak is over half a perfect crystal's. Glassy ones have 0.15 to 0.4 of it, and some lie between.", "The hybrid's gaps of these glasses can miss those of real films by about 2 eV either way. Silica's is 9.9 eV against a measured 8.9 (Afanas'ev and Stesmans, 2000)."], "against_photoemission": "This very pair wasn't compared. In the check's Al₂Hf₂O₇ on Si, the insulator's conduction edge over the channel's valence edge is 0.76 eV below one group's measured value, and the barrier for holes is 1.77 eV above one group's measured value. Nitrogen moves the valence edge, and this design may miss by another amount.", "this_stack": {"electron_barrier_ev": 1.879, "hole_barrier_ev": 2.516, "r2scan_gap_at_one_k_point_ev": 0.093}, "mean_of_all_stacks": {"electron_barrier_ev": 1.134, "hole_barrier_ev": 3.261, "percent_with_a_gap": 80.0}, "partly_crystallised": false, "strongest_bragg_peak_of_the_cations": 0.204, "mean_atom_of_the_channel_faces": {"bonds_to_insulator_anions": 1.875, "bonds_to_insulator_cations": 0.0, "bonds_along_the_face": 0.125, "share_with_under_four_bonds": 0.0}, "largest_force_left_ev_angstrom": 0.228, "quench_ps": 13.8, "structure_from_learned_potential": {"lattice_angstrom": [[10.88, 0.0, 0.0], [0.0, 10.88, 0.0], [0.0, 0.0, 30.627]], "sites_fractional": [["Si", 0.9855, 0.9752, 0.4417], ["Si", 0.2555, 0.2818, 0.4507], ["Si", 0.9826, 0.4622, 0.4439], ["Si", 0.2789, 0.7577, 0.4518], ["Si", 0.4866, 0.9689, 0.4484], ["Si", 0.7799, 0.264, 0.4466], ["Si", 0.4772, 0.4736, 0.4412], ["Si", 0.7743, 0.77, 0.4461], ["Si", 0.1269, 0.3722, 0.3968], ["Si", 0.3709, 0.1238, 0.4093], ["Si", 0.1316, 0.8613, 0.4035], ["Si", 0.3752, 0.6241, 0.4005], ["Si", 0.6301, 0.368, 0.4014], ["Si", 0.872, 0.1165, 0.3989], ["Si", 0.6272, 0.8712, 0.3997], ["Si", 0.8708, 0.6133, 0.4033], ["Si", 0.9982, 0.2457, 0.3551], ["Si", 0.2501, 0.9996, 0.3593], ["Si", 0.9996, 0.742, 0.3581], ["Si", 0.2499, 0.5018, 0.3548], ["Si", 0.4972, 0.2426, 0.3588], ["Si", 0.7453, 0.9981, 0.3543], ["Si", 0.5013, 0.7479, 0.3555], ["Si", 0.7464, 0.4992, 0.3559], ["Si", 0.125, 0.125, 0.3108], ["Si", 0.375, 0.375, 0.3108], ["Si", 0.125, 0.625, 0.3108], ["Si", 0.375, 0.875, 0.3108], ["Si", 0.625, 0.125, 0.3108], ["Si", 0.875, 0.375, 0.3108], ["Si", 0.625, 0.625, 0.3108], ["Si", 0.875, 0.875, 0.3108], ["Si", 0.0, 0.0, 0.2664], ["Si", 0.25, 0.25, 0.2664], ["Si", 0.0, 0.5, 0.2664], ["Si", 0.25, 0.75, 0.2664], ["Si", 0.5, 0.0, 0.2664], ["Si", 0.75, 0.25, 0.2664], ["Si", 0.5, 0.5, 0.2664], ["Si", 0.75, 0.75, 0.2664], ["Si", 0.125, 0.375, 0.222], ["Si", 0.375, 0.125, 0.222], ["Si", 0.125, 0.875, 0.222], ["Si", 0.375, 0.625, 0.222], ["Si", 0.625, 0.375, 0.222], ["Si", 0.875, 0.125, 0.222], ["Si", 0.625, 0.875, 0.222], ["Si", 0.875, 0.625, 0.222], ["Si", 0.0, 0.25, 0.1776], ["Si", 0.25, 0.0, 0.1776], ["Si", 0.0, 0.75, 0.1776], ["Si", 0.25, 0.5, 0.1776], ["Si", 0.5, 0.25, 0.1776], ["Si", 0.75, 0.0, 0.1776], ["Si", 0.5, 0.75, 0.1776], ["Si", 0.75, 0.5, 0.1776], ["Si", 0.125, 0.125, 0.1332], ["Si", 0.375, 0.375, 0.1332], ["Si", 0.125, 0.625, 0.1332], ["Si", 0.375, 0.875, 0.1332], ["Si", 0.625, 0.125, 0.1332], ["Si", 0.875, 0.375, 0.1332], ["Si", 0.625, 0.625, 0.1332], ["Si", 0.875, 0.875, 0.1332], ["Si", 0.9922, 0.0046, 0.0881], ["Si", 0.2443, 0.2552, 0.0889], ["Si", 0.0054, 0.4977, 0.0866], ["Si", 0.2494, 0.7545, 0.087], ["Si", 0.4918, 0.0032, 0.088], ["Si", 0.7554, 0.2473, 0.0896], ["Si", 0.4935, 0.5059, 0.0916], ["Si", 0.75, 0.7578, 0.0894], ["Si", 0.1314, 0.3731, 0.0379], ["Si", 0.3637, 0.1321, 0.044], ["Si", 0.1266, 0.891, 0.0449], ["Si", 0.3769, 0.626, 0.0435], ["Si", 0.6245, 0.3794, 0.0535], ["Si", 0.8705, 0.127, 0.0392], ["Si", 0.6225, 0.8822, 0.0446], ["Si", 0.8861, 0.6396, 0.0477], ["Si", 0.0349, 0.2102, 0.9957], ["Si", 0.2008, 0.0524, 0.9978], ["Si", 0.0094, 0.7655, 0.0002], ["Si", 0.3004, 0.471, 0.9961], ["Si", 0.4993, 0.2646, 0.0077], ["Si", 0.6987, 0.0393, 0.9973], ["Si", 0.5317, 0.7255, 0.0021], ["Si", 0.7382, 0.5203, 0.0135], ["O", 0.6775, 0.2467, 0.5769], ["Hf", 0.1511, 0.6545, 0.9083], ["O", 0.917, 0.1649, 0.5463], ["O", 0.9798, 0.1705, 0.7724], ["O", 0.0956, 0.6814, 0.725], ["Hf", 0.7214, 0.3251, 0.856], ["Hf", 0.5356, 0.2091, 0.6204], ["O", 0.2679, 0.5275, 0.9473], ["Hf", 0.3333, 0.9828, 0.6239], ["O", 0.0476, 0.4445, 0.5721], ["O", 0.1617, 0.9185, 0.6542], ["Hf", 0.1205, 0.3413, 0.8871], ["Hf", 0.8604, 0.6204, 0.8755], ["Al", 0.0131, 0.2135, 0.4983], ["O", 0.3787, 0.8682, 0.4608], ["O", 0.2052, 0.5029, 0.8665], ["O", 0.1122, 0.6937, 0.9716], ["Hf", 0.3424, 0.7127, 0.5604], ["Al", 0.9031, 0.4373, 0.6762], ["Al", 0.9465, 0.9996, 0.538], ["O", 0.7215, 0.8664, 0.6834], ["Hf", 0.9923, 0.6431, 0.7779], ["Hf", 0.1615, 0.4589, 0.5249], ["O", 0.4674, 0.1076, 0.6781], ["O", 0.0672, 0.4709, 0.6673], ["N", 0.6258, 0.6054, 0.6684], ["O", 0.2628, 0.6912, 0.4997], ["O", 0.9399, 0.0575, 0.6621], ["O", 0.4885, 0.7844, 0.9562], ["O", 0.5811, 0.8773, 0.8471], ["O", 0.1639, 0.1145, 0.7236], ["Hf", 0.3213, 0.2123, 0.7026], ["O", 0.9188, 0.9823, 0.8894], ["N", 0.6602, 0.5258, 0.5627], ["O", 0.3785, 0.5895, 0.6988], ["O", 0.5533, 0.3049, 0.9012], ["O", 0.9361, 0.2739, 0.8617], ["O", 0.7497, 0.1682, 0.8927], ["O", 0.693, 0.075, 0.64], ["Hf", 0.6053, 0.3748, 0.5334], ["Al", 0.8966, 0.3993, 0.9369], ["Hf", 0.194, 0.5306, 0.7144], ["Hf", 0.9727, 0.3458, 0.7979], ["O", 0.7014, 0.2302, 0.4939], ["O", 0.7597, 0.9833, 0.5498], ["O", 0.8656, 0.553, 0.6338], ["O", 0.8241, 0.4321, 0.9847], ["Al", 0.9354, 0.9211, 0.8343], ["N", 0.4729, 0.5872, 0.8843], ["O", 0.0574, 0.5403, 0.4809], ["Al", 0.6377, 0.8776, 0.523], ["Hf", 0.5569, 0.7486, 0.8969], ["O", 0.2746, 0.8691, 0.5788], ["N", 0.7129, 0.7481, 0.4956], ["Hf", 0.4866, 0.2963, 0.7862], ["N", 0.9857, 0.2462, 0.942], ["N", 0.5733, 0.4071, 0.7408], ["O", 0.3499, 0.847, 0.797], ["O", 0.6357, 0.617, 0.9931], ["Hf", 0.6941, 0.8277, 0.7968], ["O", 0.2307, 0.1399, 0.6475], ["O", 0.4507, 0.0122, 0.8951], ["O", 0.4844, 0.794, 0.7192], ["Al", 0.8082, 0.1463, 0.6753], ["O", 0.3868, 0.396, 0.8281], ["N", 0.5813, 0.6659, 0.7936], ["Al", 0.9083, 0.1458, 0.8994], ["Al", 0.4735, 0.7069, 0.6669], ["O", 0.1176, 0.6776, 0.6066], ["O", 0.4637, 0.3414, 0.5688], ["O", 0.9312, 0.7964, 0.6559], ["O", 0.7827, 0.2749, 0.7948], ["Al", 0.8346, 0.8671, 0.9261], ["O", 0.8511, 0.5228, 0.7209], ["O", 0.8155, 0.991, 0.8038], ["Al", 0.0314, 0.5464, 0.6147], ["N", 0.865, 0.5144, 0.8146], ["O", 0.7994, 0.7197, 0.7518], ["N", 0.4405, 0.3601, 0.6524], ["O", 0.8841, 0.8704, 0.457], ["O", 0.5453, 0.5183, 0.4877], ["O", 0.8655, 0.773, 0.8276], ["O", 0.7362, 0.1009, 0.7242], ["Al", 0.4276, 0.7231, 0.7675], ["O", 0.72, 0.9836, 0.9469], ["O", 0.0833, 0.9516, 0.8125], ["Hf", 0.5825, 0.1272, 0.9153], ["Al", 0.819, 0.1267, 0.7722], ["Hf", 0.4564, 0.016, 0.8169], ["Al", 0.292, 0.9748, 0.8984], ["Hf", 0.402, 0.4186, 0.9091], ["O", 0.4655, 0.8712, 0.6473], ["O", 0.8411, 0.2979, 0.6713], ["O", 0.2305, 0.0124, 0.9481], ["N", 0.3719, 0.1458, 0.7695], ["O", 0.275, 0.0355, 0.8435], ["N", 0.0259, 0.0441, 0.4887], ["N", 0.4198, 0.376, 0.9792], ["Hf", 0.7987, 0.6938, 0.687], ["Al", 0.5077, 0.4742, 0.6917], ["O", 0.3028, 0.5188, 0.5616], ["N", 0.9107, 0.3333, 0.4677], ["N", 0.7388, 0.7347, 0.9064], ["O", 0.0099, 0.4959, 0.9123], ["O", 0.2429, 0.8194, 0.8846], ["Hf", 0.703, 0.5239, 0.7699], ["Al", 0.1005, 0.0608, 0.6727], ["O", 0.1116, 0.7072, 0.8205], ["O", 0.7351, 0.7601, 0.6044], ["O", 0.4395, 0.0924, 0.5891], ["O", 0.2926, 0.3697, 0.7345], ["Al", 0.7566, 0.1502, 0.5417], ["Al", 0.2372, 0.4578, 0.8089], ["Hf", 0.8096, 0.9156, 0.6232], ["O", 0.9897, 0.7321, 0.8987], ["O", 0.5644, 0.1714, 0.8286], ["Al", 0.7063, 0.5994, 0.612], ["O", 0.2731, 0.283, 0.9097], ["N", 0.5902, 0.1523, 0.982], ["O", 0.9758, 0.9124, 0.5845], ["Al", 0.0667, 0.8211, 0.623], ["O", 0.5618, 0.9925, 0.4938], ["O", 0.3434, 0.5925, 0.7903], ["Al", 0.6157, 0.6378, 0.5207], ["Hf", 0.1716, 0.1224, 0.7914], ["Hf", 0.5743, 0.9618, 0.7008], ["O", 0.5164, 0.7605, 0.5417], ["O", 0.912, 0.8529, 0.9755], ["Al", 0.4788, 0.5498, 0.8261], ["O", 0.5797, 0.9559, 0.7677], ["Al", 0.4052, 0.4629, 0.6038], ["O", 0.4213, 0.6294, 0.6156], ["N", 0.1687, 0.285, 0.4983], ["N", 0.1492, 0.2889, 0.8229], ["Al", 0.2059, 0.8385, 0.8259], ["N", 0.0962, 0.4799, 0.7715], ["O", 0.7823, 0.4491, 0.8991], ["O", 0.3705, 0.3816, 0.4625], ["O", 0.61, 0.4383, 0.8234]]}, "structure_after_r2scan": {"lattice_angstrom": [[10.88, 0.0, 0.0], [0.0, 10.88, 0.0], [0.0, 0.0, 30.627]], "sites_fractional": [["Si", 0.9817, 0.9763, 0.4407], ["Si", 0.2554, 0.2829, 0.4489], ["Si", 0.9828, 0.4636, 0.4405], ["Si", 0.2751, 0.7549, 0.4511], ["Si", 0.4916, 0.9591, 0.4537], ["Si", 0.779, 0.2649, 0.4449], ["Si", 0.4804, 0.4716, 0.4377], ["Si", 0.7725, 0.7679, 0.4485], ["Si", 0.1261, 0.3695, 0.3935], ["Si", 0.3748, 0.1189, 0.4101], ["Si", 0.1296, 0.8609, 0.4034], ["Si", 0.3748, 0.6244, 0.3997], ["Si", 0.6307, 0.3652, 0.3988], ["Si", 0.869, 0.1161, 0.3977], ["Si", 0.6267, 0.8691, 0.4005], ["Si", 0.8686, 0.6164, 0.4017], ["Si", 0.9958, 0.2431, 0.3542], ["Si", 0.2508, 0.9977, 0.3599], ["Si", 0.9992, 0.7434, 0.3577], ["Si", 0.2502, 0.5016, 0.3542], ["Si", 0.4958, 0.2397, 0.3584], ["Si", 0.7432, 0.9959, 0.3546], ["Si", 0.5008, 0.7487, 0.3558], ["Si", 0.7465, 0.4992, 0.3553], ["Si", 0.125, 0.125, 0.3108], ["Si", 0.375, 0.375, 0.3108], ["Si", 0.125, 0.625, 0.3108], ["Si", 0.375, 0.875, 0.3108], ["Si", 0.625, 0.125, 0.3108], ["Si", 0.875, 0.375, 0.3108], ["Si", 0.625, 0.625, 0.3108], ["Si", 0.875, 0.875, 0.3108], ["Si", 0.0, 0.0, 0.2664], ["Si", 0.25, 0.25, 0.2664], ["Si", 0.0, 0.5, 0.2664], ["Si", 0.25, 0.75, 0.2664], ["Si", 0.5, 0.0, 0.2664], ["Si", 0.75, 0.25, 0.2664], ["Si", 0.5, 0.5, 0.2664], ["Si", 0.75, 0.75, 0.2664], ["Si", 0.125, 0.375, 0.222], ["Si", 0.375, 0.125, 0.222], ["Si", 0.125, 0.875, 0.222], ["Si", 0.375, 0.625, 0.222], ["Si", 0.625, 0.375, 0.222], ["Si", 0.875, 0.125, 0.222], ["Si", 0.625, 0.875, 0.222], ["Si", 0.875, 0.625, 0.222], ["Si", 0.0, 0.25, 0.1776], ["Si", 0.25, 0.0, 0.1776], ["Si", 0.0, 0.75, 0.1776], ["Si", 0.25, 0.5, 0.1776], ["Si", 0.5, 0.25, 0.1776], ["Si", 0.75, 0.0, 0.1776], ["Si", 0.5, 0.75, 0.1776], ["Si", 0.75, 0.5, 0.1776], ["Si", 0.125, 0.125, 0.1332], ["Si", 0.375, 0.375, 0.1332], ["Si", 0.125, 0.625, 0.1332], ["Si", 0.375, 0.875, 0.1332], ["Si", 0.625, 0.125, 0.1332], ["Si", 0.875, 0.375, 0.1332], ["Si", 0.625, 0.625, 0.1332], ["Si", 0.875, 0.875, 0.1332], ["Si", 0.9923, 0.0054, 0.0878], ["Si", 0.2445, 0.2551, 0.0887], ["Si", 0.0047, 0.499, 0.0862], ["Si", 0.2493, 0.755, 0.0867], ["Si", 0.4924, 0.0025, 0.0878], ["Si", 0.7555, 0.2479, 0.0893], ["Si", 0.4937, 0.5061, 0.0915], ["Si", 0.7505, 0.7577, 0.0892], ["Si", 0.1317, 0.3742, 0.0371], ["Si", 0.3648, 0.1316, 0.0438], ["Si", 0.1284, 0.8937, 0.0442], ["Si", 0.3778, 0.6272, 0.0427], ["Si", 0.6258, 0.381, 0.0532], ["Si", 0.8721, 0.1292, 0.0379], ["Si", 0.6237, 0.8826, 0.0438], ["Si", 0.8855, 0.6405, 0.0466], ["Si", 0.0382, 0.2121, 0.9946], ["Si", 0.203, 0.0551, 0.9973], ["Si", 0.0085, 0.7693, 0.0002], ["Si", 0.3023, 0.4709, 0.9961], ["Si", 0.5015, 0.2648, 0.008], ["Si", 0.6984, 0.0424, 0.9971], ["Si", 0.5343, 0.7252, 0.0013], ["Si", 0.7384, 0.5208, 0.0124], ["O", 0.6785, 0.247, 0.5749], ["Hf", 0.1617, 0.6606, 0.9102], ["O", 0.9213, 0.1763, 0.5437], ["O", 0.986, 0.1836, 0.7675], ["O", 0.0216, 0.6734, 0.7118], ["Hf", 0.7314, 0.328, 0.8546], ["Hf", 0.5389, 0.2055, 0.6193], ["O", 0.2723, 0.5272, 0.9467], ["Hf", 0.333, 0.981, 0.6231], ["O", 0.039, 0.4536, 0.5636], ["O", 0.1619, 0.9049, 0.655], ["Hf", 0.1256, 0.353, 0.8849], ["Hf", 0.8694, 0.6223, 0.8742], ["Al", 0.0142, 0.2235, 0.4966], ["O", 0.3753, 0.865, 0.46], ["O", 0.1979, 0.5206, 0.8633], ["O", 0.112, 0.6988, 0.9713], ["Hf", 0.3281, 0.7103, 0.5612], ["Al", 0.8831, 0.4335, 0.6666], ["Al", 0.951, 0.0117, 0.5353], ["O", 0.7348, 0.8548, 0.6774], ["Hf", 0.9904, 0.6547, 0.7763], ["Hf", 0.1652, 0.4716, 0.5212], ["O", 0.4728, 0.1034, 0.6769], ["O", 0.0459, 0.4728, 0.6582], ["N", 0.6158, 0.6138, 0.6657], ["O", 0.2511, 0.6869, 0.4981], ["O", 0.9438, 0.0503, 0.66], ["O", 0.4924, 0.7851, 0.9551], ["O", 0.5871, 0.8816, 0.8449], ["O", 0.1712, 0.0918, 0.7251], ["Hf", 0.3183, 0.1988, 0.7026], ["O", 0.9197, 0.9868, 0.8889], ["N", 0.6175, 0.5267, 0.5662], ["O", 0.3621, 0.5869, 0.6949], ["O", 0.5609, 0.3078, 0.9001], ["O", 0.9416, 0.2765, 0.8585], ["O", 0.7573, 0.1737, 0.8925], ["O", 0.6968, 0.0665, 0.6376], ["Hf", 0.6009, 0.3698, 0.5322], ["Al", 0.9023, 0.4035, 0.9369], ["Hf", 0.1775, 0.5263, 0.7053], ["Hf", 0.9797, 0.3554, 0.794], ["O", 0.7038, 0.228, 0.4915], ["O", 0.7746, 0.9902, 0.5471], ["O", 0.85, 0.562, 0.6264], ["O", 0.8211, 0.4311, 0.9828], ["Al", 0.9402, 0.9273, 0.834], ["N", 0.482, 0.59, 0.884], ["O", 0.0624, 0.5447, 0.4742], ["Al", 0.6482, 0.8614, 0.533], ["Hf", 0.5626, 0.753, 0.8961], ["O", 0.2525, 0.8692, 0.5796], ["N", 0.7089, 0.7368, 0.4965], ["Hf", 0.4974, 0.3012, 0.7875], ["N", 0.9931, 0.2506, 0.9402], ["N", 0.5618, 0.416, 0.7398], ["O", 0.3588, 0.8612, 0.7954], ["O", 0.6366, 0.6162, 0.9902], ["Hf", 0.7017, 0.8313, 0.7957], ["O", 0.2291, 0.1271, 0.6479], ["O", 0.4585, 0.0131, 0.894], ["O", 0.4801, 0.7958, 0.7174], ["Al", 0.8128, 0.1417, 0.6718], ["O", 0.3892, 0.407, 0.8244], ["N", 0.5868, 0.6711, 0.7928], ["Al", 0.9155, 0.1517, 0.8979], ["Al", 0.4656, 0.708, 0.6661], ["O", 0.1212, 0.673, 0.5966], ["O", 0.4566, 0.3274, 0.5611], ["O", 0.9359, 0.7881, 0.6409], ["O", 0.7856, 0.2806, 0.7918], ["Al", 0.8317, 0.8769, 0.9253], ["O", 0.8312, 0.5063, 0.714], ["O", 0.8235, 0.9975, 0.8018], ["Al", 0.0178, 0.5525, 0.6073], ["N", 0.8723, 0.5203, 0.8116], ["O", 0.7961, 0.7147, 0.7504], ["N", 0.4677, 0.3671, 0.6445], ["O", 0.8802, 0.8717, 0.4565], ["O", 0.5509, 0.511, 0.4836], ["O", 0.8743, 0.7786, 0.8242], ["O", 0.7473, 0.1007, 0.7216], ["Al", 0.4341, 0.7336, 0.7685], ["O", 0.7182, 0.9877, 0.946], ["O", 0.0859, 0.971, 0.8147], ["Hf", 0.5902, 0.1298, 0.9144], ["Al", 0.8268, 0.1327, 0.77], ["Hf", 0.4661, 0.0172, 0.8166], ["Al", 0.2997, 0.9781, 0.8982], ["Hf", 0.415, 0.4215, 0.9106], ["O", 0.4677, 0.8703, 0.6447], ["O", 0.8289, 0.2918, 0.6585], ["O", 0.2351, 0.0179, 0.9472], ["N", 0.3717, 0.1633, 0.7694], ["O", 0.283, 0.0391, 0.8427], ["N", 0.0255, 0.0545, 0.4848], ["N", 0.4219, 0.3758, 0.9792], ["Hf", 0.8373, 0.6921, 0.6873], ["Al", 0.5091, 0.4795, 0.6876], ["O", 0.316, 0.5172, 0.5559], ["N", 0.9093, 0.338, 0.4636], ["N", 0.7469, 0.7415, 0.9029], ["O", 0.0146, 0.5016, 0.9135], ["O", 0.2497, 0.8245, 0.8825], ["Hf", 0.7021, 0.5271, 0.7665], ["Al", 0.1023, 0.0451, 0.6742], ["O", 0.1246, 0.7371, 0.8047], ["O", 0.7071, 0.7849, 0.588], ["O", 0.4361, 0.0893, 0.5882], ["O", 0.2449, 0.3602, 0.7084], ["Al", 0.7618, 0.1542, 0.5404], ["Al", 0.2419, 0.4833, 0.8081], ["Hf", 0.8168, 0.9151, 0.6184], ["O", 0.0077, 0.731, 0.8902], ["O", 0.574, 0.1702, 0.8284], ["Al", 0.6848, 0.6201, 0.6106], ["O", 0.2817, 0.2946, 0.9039], ["N", 0.5916, 0.1549, 0.981], ["O", 0.9879, 0.9213, 0.579], ["Al", 0.0865, 0.8255, 0.6121], ["O", 0.5681, 0.973, 0.4987], ["O", 0.3517, 0.6066, 0.7915], ["Al", 0.5959, 0.634, 0.5192], ["Hf", 0.1768, 0.1325, 0.7919], ["Hf", 0.5834, 0.9539, 0.6968], ["O", 0.497, 0.754, 0.538], ["O", 0.9149, 0.8535, 0.9725], ["Al", 0.486, 0.5554, 0.8253], ["O", 0.5875, 0.956, 0.7642], ["Al", 0.4332, 0.4702, 0.5963], ["O", 0.4102, 0.6361, 0.6141], ["N", 0.1681, 0.2957, 0.4948], ["N", 0.1523, 0.3043, 0.8199], ["Al", 0.2137, 0.8579, 0.8243], ["N", 0.1081, 0.498, 0.7672], ["O", 0.7913, 0.4528, 0.8971], ["O", 0.3706, 0.3814, 0.4567], ["O", 0.6171, 0.4409, 0.822]]}, "definitions": "The barrier for holes is the channel's valence edge less the insulator's, and that for electrons is the insulator's conduction edge less the channel's. By our own rule, the glass's valence edge passes over one filled level for every 20 anions, which in oxides usually puts it 0.2 to 0.7 eV under the highest, and with nitrogen can put it further. Its conduction edge passes over up to as many empty levels that are spread over fewer than ten atoms.", "run_times": ["r²SCAN and HSE06 on the channel's crystal in our DFT code (8 atoms): 26 s on 16 vCPUs (Intel Xeon).", "melt, quench and vibrations of the glass with PET-MAD, 6 runs (114 atoms): 3,104 to 4,281 s each on 4 vCPUs (AMD EPYC).", "r²SCAN relaxation of the glass in our DFT code, 6 runs (114 atoms): 205 to 747 s each on 16 vCPUs (Intel Xeon).", "levels of the glass in our DFT code, once with HSE06 and twice with dielectric-dependent PBE0, 6 runs (114 atoms): 409 to 640 s each on 16 vCPUs (AMD EPYC).", "melt and quench of the insulator on the channel with PET-MAD, 10 runs (227 atoms): 596 to 2,962 s each on 16 vCPUs (AMD EPYC, Intel Xeon).", "r²SCAN relaxation of the stack in our DFT code, 10 runs (227 atoms): 126 to 429 s each on 16 vCPUs (AMD EPYC, Intel Xeon)."]}